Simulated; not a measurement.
{"formula": "CaCO3", "space_group": "R-3c", "property": "Raman spectrum", "method": {"name": "harmonic modes at Γ, from force constants, Born charges and Raman tensors by perturbation theory in r²SCAN, with Placzek's formula for a powder's areas at 532 nm and 300 K, off resonance", "program": "The DFT code, with our own scripts for the modes, their symmetries and their areas", "known_error": "In our tests on 40 insulators, half of 110 measured Raman lines were met within 1.4%, and nine in ten within 7%; the line of largest area was the one that is measured strongest in 8 of 10 crystals (whose spectra we took from memory), and no efficiency was set against a measured one."}, "notes": ["Strongest means of largest area. Widths aren't calculated, and a narrow line may stand taller.", "Only a few kinds of bond are examined in naming a mode's motion, so it may also stretch others.", "The remaining notes are on the crystal's structure and ground state.", "The gap in r²SCAN is typically 20 to 30% too narrow, by our tests."], "caution": "Some of these results are doubtful; see the notes after them.", "values": {"lines_allowed_by_symmetry": 5, "strongest_line_cm-1": 285, "strongest_line_percent_of_area": 43, "strongest_line_efficiency_1e-9_per_cm_per_sr": 43, "total_efficiency_1e-9_per_cm_per_sr": 100, "lines": [{"frequency_cm-1": 160, "symmetry": "Eg", "area_percent_of_strongest": 24, "kinetic_energy_and_motion": "O 85%, C 15%; shifts CO₃ groups"}, {"frequency_cm-1": 285, "symmetry": "Eg", "area_percent_of_strongest": 100, "kinetic_energy_and_motion": "O 97%; turns CO₃ groups"}, {"frequency_cm-1": 709, "symmetry": "Eg", "area_percent_of_strongest": 15, "kinetic_energy_and_motion": "O 92%; bends CO₃ groups"}, {"frequency_cm-1": 1095, "symmetry": "A1g", "area_percent_of_strongest": 81, "kinetic_energy_and_motion": "O 100%; stretches C–O symmetrically"}, {"frequency_cm-1": 1443, "symmetry": "Eg", "area_percent_of_strongest": 11, "kinetic_energy_and_motion": "C 74%, O 26%; stretches C–O antisymmetrically"}], "optical_modes_by_where_symmetry_allows_them": {"Raman": "A1g + 4Eg", "infrared": "3A2u + 5Eu", "neither Raman nor infrared": "2A1u + 3A2g"}, "mean_electronic_permittivity": 2.63}, "measured": ["The measured highest Raman-active phonon that isn't an LO mode is 1440 cm⁻¹, by Raman spectroscopy, on a powder (Kim et al., RSC Advances, 2023).", "A measured frequency includes anharmonicity, which a harmonic one leaves out, and a mode that the measurement doesn't see can lie higher.", "Measured: electronic permittivity 2.182 (calcite, along c, extrapolated from visible refractive index, refractive index dispersion).", "Measured: electronic permittivity 2.63 (in the basal plane, infrared reflectance).", "Measured: electronic permittivity 2.17 (along c, infrared reflectance)."], "structure": {"cell": {"a": 5.004, "c": 16.967}, "sites": [["Ca", "6b", 0, 0, 0], ["C", "6a", 0, 0, 0.25], ["O", "18e", 0.2571, 0, 0.25]], "relaxed_in": "r²SCAN", "starting_structure": "a measured one from the Crystallography Open Database"}, "ground_state": {"method": "r²SCAN", "program": "dft", "energy_above_hull_meV_per_atom": 0, "magnetic_order": "none"}, "notes_on_the_results": {"notes": ["This crystal's measured lines, matched by symmetry and order, are from Posch et al. (arXiv:0706.3963; at 300 K) and as quoted by Morita et al. (PMC10783172).", "The line at 1095 cm⁻¹ is 81% as strong as the strongest, so a small error could make them change places.", "A separate calculation of its harmonic spectrum, by frozen waves, found no imaginary mode at its own wavevectors."]}, "run_times": {"this_property": ["r²SCAN DFPT Γ-point phonons, permittivity and Born charges with their ground state (10 atoms, 108 k-points, further k-points of its own for the field's response): 13 s on 16 vCPUs (AMD EPYC).", "r²SCAN DFPT Raman tensors and χ⁽²⁾ with their ground state (10 atoms, 3×3×3 k-mesh, 4×4×4 k-mesh for the density and further k-points of its own for the field's response): 14 s on 16 vCPUs (AMD EPYC).", "Together these used 7.2 vCPU-minutes."]}}